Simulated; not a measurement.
{"formula": "La2ZnPtO6", "space_group": "P2_1/c", "property": "band gap under pressure", "method": {"name": "r²SCAN, from cells of slightly less and more volume with the shape and atoms relaxed, at 0 K", "program": "dft", "known_error": "In our tests of r²SCAN on nine mostly stiff crystals without moments, the gap's dE/d ln V was on average 1.0 eV from the measured one and its dE/dP 7 meV per GPa, though a soft crystal's error per GPa can be many times that."}, "notes": ["The slopes leave out spin–orbit coupling, which can change them.", "The remaining notes are on the crystal's structure and ground state.", "The gap of an oxide of Zn, Cd, In or tetravalent Sn in r²SCAN is often half the real one."], "structure": {"cell": {"a": 5.591, "b": 5.7, "c": 9.703, "beta": 125.19}, "sites": [["La", "4e", 0.2607, 0.0494, 0.7495], ["Zn", "2a", 0, 0, 0], ["Pt", "2d", 0.5, 0, 0.5], ["O", "4e", 0.1648, 0.0213, 0.2525], ["O", "4e", 0.2553, 0.7037, 0.0464], ["O", "4e", 0.3462, 0.2106, 0.0475]], "relaxed_in": "r²SCAN", "starting_structure": "a calculated one from the Open Quantum Materials Database"}, "values": {"gap_slope_with_pressure_meV_per_GPa": 22.6, "gap_slope_with_log_volume_eV": -3.69, "least_direct_gap_slope_with_log_volume_eV": -3.79, "hydrostatic_bulk_modulus_GPa": 164}, "ground_state": {"method": "r²SCAN", "program": "dft", "energy_above_hull_meV_per_atom": 0, "band_gap_eV": 2.1, "band_gap_with_spin_orbit_eV": 2.0, "magnetic_order": "none"}, "notes_on_the_results": {"notes": ["With 2% less and more volume (steps of 0.02 in ln V), and the shape and atoms relaxed, the pressure changes by +3.42 and −3.13 GPa, which is a bulk modulus of 164 GPa. Each 1% of volume changes a by 0.22%, b by 0.51% and c by 0.23%, and the angles too.", "The r²SCAN gap changes by +76 meV when squeezed and by −72 meV when stretched, so dE/d ln V is −3.69 eV and dE/dP is 22.6 meV per GPa.", "The least direct gap changes by +78 meV when squeezed and by −74 meV when stretched, so its dE/d ln V is −3.79 eV and its dE/dP is 23.2 meV per GPa."]}, "run_times": {"this_property": ["r²SCAN relaxation in a fixed cell, 7 runs (20 atoms, 150 k-points): from 12 s (1 step) to 25 s (4 steps) on 16 vCPUs (AMD EPYC), summing to 2.3 min.", "r²SCAN single point with band energies, 3 runs (20 atoms, 36 k-points, bands at 59 k-points): 8 to 11 s each on 16 vCPUs (AMD EPYC), summing to 29 s.", "Together these used 44 vCPU-minutes."]}}